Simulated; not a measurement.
{"formula": "Mg4RhPt", "space_group": "C2/m", "property": "orbital make-up of the electronic states", "method": {"name": "r²SCAN, with Löwdin's projections of the states", "program": "our DFT code", "known_error": "In our tests on 61 crystals, our DFT code and VASP agreed within 0.05 eV on a centre and 1 point on a share nine times in ten, but another choice of orbitals often changes a share by 10 to 60% of itself, and typically moves a centre by 0.1 eV, or by 0.3 for an early metal's d and 0.7 for a metal's p."}, "notes": ["Our DFT code projects the states on free atoms' orbitals, made orthogonal by Löwdin's method, and our own script averages over energy, so counts and shares are approximate.", "A shell's centre is the mean energy of the middle 80% of its filled states, over all its element's atoms, and its marks are the means around their 10% and 90% points. Its count includes its share of the bonds, so a formally empty shell has one too.", "Energies are from the Fermi level, and states are counted down to −12 eV. A shell may have gaps between its marks, so its centre is a mean and needn't be a level. Weight in a distant band can pull a mark far out, and the centre too.", "Densities of states are of both spins, and are converged to about 5%, except beside narrow peaks and in dips. Those at the Fermi level are averaged over about 0.1 eV, so beside a steep edge they take in its tail.", "These states are calculated without spin–orbit coupling, which would split Pt 5d."], "caution": "Some of these results are doubtful; see the notes after them.", "values": {"filled_shells": {"Rh 4d": {"electrons_per_atom": 8.9, "centre_eV": -2.26, "lower_mark_eV": -3.7, "upper_mark_eV": -1.3}, "Pt 5d": {"electrons_per_atom": 9.5, "centre_eV": -3.49, "lower_mark_eV": -4.7, "upper_mark_eV": -2.0}}, "states_at_the_fermi_level_per_eV_per_atom": 0.28, "mean_states_per_eV_per_atom_in_ranges_from_the_fermi_level": {"−1.5 to 0 eV": 0.41, "−0.3 to 0 eV": 0.28, "0 to 0.3 eV": 0.25, "0 to 1.5 eV": 0.33}, "shares_at_the_fermi_level_percent": {"Rh 4d": 18, "Pt 5d": 8, "the rest": 74}, "states_at_the_fermi_level_per_eV_per_atom_of_its_element": {"Rh 4d": 0.3, "Pt 5d": 0.13}}, "structure": {"cell": {"a": 10.702, "b": 3.232, "c": 6.24, "beta": 106.96}, "sites": [["Mg", "4i", 0.3556, 0, 0.1749], ["Mg", "4i", 0.3565, 0, 0.6812], ["Rh", "2a", 0, 0, 0], ["Pt", "2c", 0, 0, 0.5]], "relaxed_in": "r²SCAN", "starting_structure": "a calculated one from the Alexandria database"}, "ground_state": {"method": "r²SCAN", "program": "our DFT code", "energy_above_hull_meV_per_atom": 34, "magnetic_order": "none"}, "notes_on_the_results": {"notes": ["Within 1.5 eV of the Fermi level the density of states, per eV and atom and averaged over about 0.1 eV, is highest (1.03) at the lower end of that range. Within 1.5 eV of the Fermi level it is lowest (0.24) at +0.20 eV.", "The rest of the states lies in shells that aren't named, such as most elements' outer s, or in no orbital, as between the atoms. At the Fermi level it is so large that the named shells are a poor description. Most metals' empty p shells aren't projected on, so their neighbours' counts and shares take in part of that weight."]}, "run_times": {"this_property": ["Our DFT code, r²SCAN single point with density of states (6 atoms, 864 k-points, 4,851-point k-mesh for the density of states): 22 s on 16 vCPUs (AMD EPYC)."]}}